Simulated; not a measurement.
{"formula": "LiSr2ReO6", "space_group": "I4/m", "property": "electronic permittivity and Born charges", "method": {"name": "HSE06 perturbation theory, with the ions held, on the structure from r²SCAN", "program": "dft", "known_error": "In our tests of HSE06 on 19 crystals without moments, the electronic permittivity was typically 2% from the measured one, and at worst 35% too low."}, "notes": ["The indices and the reflectance, at normal incidence, hold well below the gap and above the vibrations, and the polarisability is by Clausius and Mossotti's relation. A single permittivity is a mean over directions, and the single index and the reflectance follow from the mean electronic permittivity. The principal indices are listed lowest first, and the birefringence is their spread.", "Tensors have x along a and y in the plane of a and b, and a Born tensor is that of the atom at its site's listed position, with a row for each direction of the field. An element's sites are numbered in the structure's order.", "The structure's stability wasn't tested in HSE06.", "The values leave out spin–orbit coupling.", "The remaining notes are on the crystal's structure and ground state.", "The gap in r²SCAN is typically 20 to 30% too narrow, by our tests."], "structure": {"cell": {"a": 5.527, "c": 7.969}, "sites": [["Li", "2a", 0, 0, 0], ["Sr", "4d", 0, 0.5, 0.25], ["Re", "2b", 0, 0, 0.5], ["O", "4e", 0, 0, 0.2643], ["O", "8h", 0.2245, 0.3033, 0]], "relaxed_in": "r²SCAN", "starting_structure": "a calculated one from the Materials Project"}, "values": {"electronic_permittivity": 4.08, "refractive_index": 2.02, "principal_refractive_indices": [2.018, 2.018, 2.023], "birefringence": 0.005, "reflectance_below_the_gap": 0.114, "electronic_polarisability_Å3_per_formula_unit": 14.7, "electronic_permittivity_tensor": [[4.07, 0, 0], [0, 4.07, 0], [0, 0, 4.09]], "born_charges_e": [{"site": "Li", "mean": 1.6, "tensor": [[1.6, 0.13, 0], [-0.13, 1.6, 0], [0, 0, 1.6]]}, {"site": "Sr", "mean": 2.56, "tensor": [[2.51, -0.1, 0], [0.1, 2.51, 0], [0, 0, 2.65]]}, {"site": "Re", "mean": 7.25, "tensor": [[7.26, 0.21, 0], [-0.21, 7.26, 0], [0, 0, 7.23]]}, {"site": "O1", "mean": -2.32, "tensor": [[-1.71, -0.07, 0], [0.07, -1.71, 0], [0, 0, -3.55]]}, {"site": "O2", "mean": -2.33, "tensor": [[-3.13, -0.89, 0], [-0.89, -2.11, 0], [0, 0, -1.76]]}]}, "ground_state": {"method": "r²SCAN", "program": "dft", "energy_above_hull_meV_per_atom": 0, "magnetic_order": "none"}, "run_times": {"this_property": ["HSE06 single point (10 atoms, 4×4×4 k-mesh): 7 s on 16 vCPUs (AMD EPYC).", "HSE06 DFPT permittivity and Born charges with their ground state (10 atoms, 4×4×4 k-mesh, further k-points of its own for the field's response): 32 s on 16 vCPUs (AMD EPYC).", "Together these used 10 vCPU-minutes."]}}